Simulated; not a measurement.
{"formula": "Sr2ZnAs2", "space_group": "P-6m2", "property": "Bader charges", "method": {"name": "r²SCAN+rVV10, with Bader's analysis of the density", "program": "our DFT code", "known_error": "In our tests on over 100 crystals, our DFT code's and VASP's mean charges of an element differed by 0.01 e in the median, and by about 0.3 e at most, in perchlorates, where our DFT code's match a calculation with all the electrons."}, "notes": ["Sites are numbered by element in the order of the structure's list, and are given only where an element's atoms differ by 0.05 e or more.", "A Bader charge is not an oxidation state: in a salt it's usually smaller, and in an alloy it also counts how the atoms share the space.", "Our own script averages the atoms' charges, and gives any maximum of the density on a bond between two like atoms of a non-metal or metalloid to those atoms.", "Electrons between the atoms, as in an electride, count as an atom's unless the density has a maximum there."], "caution": "The crystal's structure or ground state is in some doubt; see the notes after the results.", "structure": {"cell": {"a": 4.323, "c": 8.402}, "sites": [["Sr", "2g", 0, 0, 0.2936], ["Zn", "1c", "1/3", "2/3", 0], ["As", "1d", "1/3", "2/3", 0.5], ["As", "1e", "2/3", "1/3", 0]], "relaxed_in": "r²SCAN+rVV10", "starting_structure": "a calculated one from the Materials Project"}, "values": {"mean_charges_e": {"Sr": 1.38, "Zn": 0.3, "As": -1.53}, "charges_of_unlike_sites_e": {"As1": -1.85, "As2": -1.21}, "mean_basin_volumes_Å3": {"Sr": 20.3, "Zn": 19.0, "As": 38.2}}, "ground_state": {"method": "r²SCAN+rVV10", "program": "our DFT code", "energy_above_hull_meV_per_atom": 160, "magnetic_order": "none"}, "notes_on_the_results": {"notes": ["The remaining notes are on the crystal's structure and ground state.", "The crystal lies 160 meV per atom above another structure of this formula, one built by analogy with a form of Ba₂ZnAs₂, in space group Ibam.", "The ground state's bands, in r²SCAN+rVV10, touch or overlap only slightly, and that functional can close a real gap."]}, "run_times": {"this_property": ["Our DFT code, r²SCAN+rVV10 single point with Bader charges (5 atoms, 864 k-points): 27 s on 4 vCPUs (Intel Xeon)."]}}